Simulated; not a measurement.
{"formula": "CaZr5N6", "space_group": "C2/m", "property": "plasma frequency and Fermi velocity", "method": {"name": "r²SCAN", "program": "The DFT code and BoltzTraP2 26.3.1", "known_error": "In our tests on 28 metals, its plasma frequencies missed the measured ones by 13% in the median and were mostly too high, most of all in the magnets Fe and FeSn, at 1.7 and 2.6 times the measured."}, "notes": ["BoltzTraP2 interpolated the bands from 1098 irreducible k-points. The sums over the Fermi surface are at 300 K, without spin–orbit coupling. The plasma frequency is Drude's, unscreened. All electrons are taken to have one mean free path λ, which isn't calculated. Correlations that make electrons heavier are left out."], "structure": {"cell": {"a": 5.659, "b": 9.785, "c": 5.662, "beta": 109.54}, "sites": [["Ca", "2a", 0, 0, 0], ["Zr", "2d", 0, 0.5, 0.5], ["Zr", "4g", 0, 0.3344, 0], ["Zr", "4h", 0, 0.1638, 0.5], ["N", "4i", 0.2577, 0, 0.7471], ["N", "8j", 0.2423, 0.3288, 0.7409]], "relaxed_in": "r²SCAN", "starting_structure": "a calculated one from the Alexandria database"}, "values": {"plasma_frequency_eV": 5.64, "rms_fermi_velocity_1e5_m_per_s": 7.51, "resistivity_times_mean_free_path_1e-16_ohm_m2": 12.4, "lowest_plasma_frequency_eV": 4.88, "highest_plasma_frequency_eV": 6.45, "resistivity_times_mean_free_path_along_best_axis_1e-16_ohm_m2": 9.83, "resistivity_times_mean_free_path_along_worst_axis_1e-16_ohm_m2": 15.7}, "ground_state": {"method": "r²SCAN", "program": "dft", "energy_above_hull_meV_per_atom": 14, "magnetic_order": "none"}, "notes_on_the_results": {"notes": ["The plasma frequency is 6.45 eV at 10° from [101], 5.49 along b and 4.88 at 10° from [10−1], with a root mean square of 5.64. On their own k-mesh, these sums have 0.27 states per eV and atom at the Fermi level.", "The resistivity times λ is 9.83 × 10⁻¹⁶ Ω m² at 11° from [101], 12.9 along b and 15.7 at 11° from [10−1], with a harmonic mean of 12.4."]}, "run_times": {"this_property": ["r²SCAN single point with band energies, 5 runs (12 atoms, 288 k-points): from 11 s (bands at 150 k-points) to 29 s (bands at 1,098 k-points) on 16 vCPUs (AMD EPYC), summing to 86 s.", "BoltzTraP2, band interpolation and Boltzmann transport, 3 runs (12 atoms, 6 bands): from 12 s (150 irreducible k-points) to 17 s (1,098 irreducible k-points) on 4 vCPUs (AMD EPYC), summing to 43 s.", "Together these used 26 vCPU-minutes."]}}